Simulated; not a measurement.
{"fragment": "HCl", "formula": "HCl", "face": "IrSi(011)", "about": "Part of a network of reactions for the thermal atomic layer deposition of IrSi on itself. The slab was cut from the crystal at rev-vdW-DF2's lattice (a = 5.556, b = 3.295, c = 6.265 Å), and is 7.4 Å thick, with its lowest 50% of atoms held and Si outermost. In rev-vdW-DF2 it had the lowest surface energy, by only 1 to 3%, of 38 endings of 9 low-index faces that aren't polar, each in its smallest cell, at chemical potentials midway between those of the film's equilibria with its two neighbouring solids. In rev-vdW-DF2's tests of this slab with Cl, CO and an adatom, a finer k-mesh than the energies' moved an energy of adsorption by up to 0.03 eV (1.6%), and more held layers by 0.07 eV (4.1%), where the percentages are of those energies' mean size.", "method": "Plane-wave PAW DFT. rev-vdW-DF2 made the structures and vibrations, from starts that learned potentials proposed, and r²SCAN+rVV10, optB88-vdW and RPBE are single points on those structures. optB88-vdW is close kin to rev-vdW-DF2, so their agreement shows little, and RPBE has no dispersion, so it binds large fragments too weakly. A star marks what is adsorbed. Each fragment is alone in its cell on a clean face, where a film that grows is crowded and rough. Energies are electronic, with no zero-point energy unless they say so. The slab is Ir48Si48, with its lowest 48 atoms held, in a cell of 1.57 nm² by 22.5 Å, with a dipole correction. Its k-mesh is 2×2 shifted for structures and 2×2 shifted for energies, which are extrapolated from a Gaussian smearing of 0.2 eV. Each energy had a search for lower electronic states. rev-vdW-DF2's also tested for a magnet, and the other methods have spin only where it found one. Free molecules and solids were relaxed in rev-vdW-DF2 too, in cells and meshes of their own, and each method has one cutoff for them and the slab. Atoms count as bonded within 1.22 times the sum of their covalent radii plus 0.1 Å, and hollows of different stacking aren't told apart. Wavenumbers are with the slab held still, so by the reduced mass the stretch of a bond to one of its atoms is too low, by up to about half where that atom is much the lighter.", "search": "The learned potential PET-MAD relaxed 32 starts, which were made by docking it at random sites. It then tried 16 changes to the lowest. Another learned potential relaxed 48 more starts. DFT relaxed 5 of the proposed structures.", "known_errors": ["Against 9 binding energies of H, O and small molecules on Ru, Rh and Ir, derived from measurements, the mean absolute error was 0.33 eV (29% of the mean size) in rev-vdW-DF2, 0.49 (43%) in r²SCAN+rVV10, 0.33 (29%) in optB88-vdW and 0.29 (25%) in RPBE. In rev-vdW-DF2, all of them were too strong. RPBE's error is mostly that of NH₃ and two alkanes, which it binds too weakly or not at all. In rev-vdW-DF2, 7 differences between them of over 0.2 eV (0.61 on average) were 25% off, and 100% had the right sign. So rev-vdW-DF2 missed our pass mark (0.2 eV and 25%, with differences under 50% off and 85% right in sign). Trends between faces are barely tested. No measured case had a halogen, a precursor or a large ligand, or was on Mo or a compound.", "A random 75 early fragments were searched again, about three times as hard and from another seed. In rev-vdW-DF2 that found a state over 0.1 eV lower (3% of a mean formation energy) in 6 of them, by at most 0.8 eV. The larger ones among them had had about 50 to 65 starts on PET-MAD, where later ones have 112."], "first_starts_that_became_something_else_on_PET-MAD": {"Cl* + H*": 20}, "adsorption_energy_eV": {"reaction": "HCl(g) → HCl*", "rev-vdW-DF2": -0.34, "r²SCAN+rVV10": -0.39, "optB88-vdW": -0.36, "RPBE": 0.0, "range": "0.39 eV, 143% of their mean size (0.05 eV without RPBE)", "signs": "too near zero to tell"}, "desorption": {"about": "Whole, by detailed balance with an ideal gas, assuming that every collision sticks with no barrier, on 15 sites a nm². It may react sooner. The adsorbate's atoms vibrate harmonically on a rigid slab, with imaginary modes and those under 50 cm⁻¹ raised to that, which understates the entropy of what is loosely bound.", "°C": [200, 300, 400], "rev-vdW-DF2_zero_point_change_on_adsorbing_eV": 0.02, "free_energy_of_adsorption_at_10_Pa_eV": {"rev-vdW-DF2": [0.63, 0.83, 1.03], "r²SCAN+rVV10": [0.58, 0.78, 0.98], "optB88-vdW": [0.61, 0.81, 1.0]}, "log10_rate_constant_per_s": {"rev-vdW-DF2": [10.9, 11.4, 11.7], "r²SCAN+rVV10": [10.3, 10.9, 11.4], "optB88-vdW": [10.6, 11.2, 11.6], "range": [0.6, 0.5, 0.3]}, "unbound_at_this_structure_or_too_weakly_bound_for_a_rate_in": ["RPBE"]}, "in_rev-vdW-DF2": {"bonded": "no bond to the slab", "bonds_to_the_slab_Å": "none, and the nearest contact is 2.43 Å", "own_bonds_Å": {"Cl1–H2": 1.33}, "bader_charge_e": -0.1, "bader_charges_e": {"Cl1": -0.36, "H2": 0.27}, "work_function_eV": {"clean": 4.95, "with_it": 5.2}, "largest_move_of_a_slab_atom_Å": 0.03, "wavenumbers_cm-1": "14 31 73 338 387 2231", "structure_Å": "Cl1 0.00 0.00 2.67; H2 -0.52 0.02 1.44"}, "run_times": ["a search for a fragment's poses with the learned potential PET-MAD (98 atoms): 233 s on 16 vCPUs (Intel Xeon).", "relaxations with a learned potential, and not DFT (98 atoms): 8 s on one shared H100.", "rev-vdW-DF2 relaxation of a slab, 6 runs (96 to 98 atoms): 55 to 161 s each on 16 vCPUs (AMD EPYC, Intel Xeon).", "rev-vdW-DF2 single point on a slab, with a search for lower electronic states, 3 runs (96 to 98 atoms): 24 to 241 s each on 16 vCPUs (AMD EPYC).", "r²SCAN+rVV10 single point on a slab, with a search for lower electronic states, 2 runs (96 to 98 atoms): 126 to 185 s each on 16 vCPUs (AMD EPYC, Intel Xeon).", "optB88-vdW single point on a slab, with a search for lower electronic states, 2 runs (96 to 98 atoms): 24 to 32 s each on 16 vCPUs (AMD EPYC).", "RPBE single point on a slab, with a search for lower electronic states, 2 runs (96 to 98 atoms): 22 to 42 s each on 16 vCPUs (AMD EPYC).", "rev-vdW-DF2 force constants of an adsorbate by finite differences in the DFT code (98 atoms): 205 s on 16 vCPUs (AMD EPYC)."]}